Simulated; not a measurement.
{"title": "Mg dissolved in NiAl", "series": ["Guests in NiAl, on the Al site", "Guests in NiAl, on the Ni site", "Mg in intermetallic compounds, on a host atom's site"], "method": "Plane-wave PAW DFT in our DFT code, in a neutral periodic cell of the ideal crystal, of fixed size, at 0 K, with no zero-point energy or spin–orbit coupling. The learned potential PET-OMat-S 1.0 proposed starting structures, and gives none of the values. r²SCAN relaxed them with quicker settings: a 2×2×2 k-mesh, a smearing of 0.2 eV, coarser grids, larger cores for a host's late metals, and plane waves that fade out around 390 eV. r²SCAN's energies are single points at those structures, on a 6×6×6 mesh (interpolated from a coarser one) with that cutoff at 510 eV and a search for lower electronic and magnetic states, and are extrapolated from a smearing of 0.1 eV to none. PBEsol, RPBE and optB86b-vdW gave single points on the coarse mesh, with spin only where r²SCAN has moments and with those structures stretched to each one's own lattice, and take r²SCAN's correction for the mesh.", "definitions": "A solution energy is that of putting one guest atom in the crystal, and is positive where that costs energy. The guest comes from hexagonal close-packed Mg. A removed host atom goes to a reservoir at either of two limits. Each is where the host meets that pure element (face-centred cubic Ni; face-centred cubic Al) or, if that comes first, where the other element's vacancies cost nothing. Each method has its own limits, which are named as in r²SCAN. These are outer bounds, which ignore antisites, the host's other compounds and any that the guest would form. A relaxation volume is by how much the defect would swell a free crystal, from the cell's pressure. The strain energy is roughly what that swelling would take off the solution energy, and hasn't been taken off. A route's highest saddle includes the making of any vacancy, and so is its activation energy in equilibrium, along its easiest direction. Routes and sites that aren't listed aren't compared, and may be lower.", "known_errors": "These solution energies haven't been checked against measurements. In compounds, activation energies were on average 51% off the measured ones, and 9 of 10 were too high. That misses our mark for the values. In tests, a final mesh 1.6 times as dense moved 9 solution energies by 0.03 eV on average (0.9% of their size, and 0.06 eV at most). Cells of twice the size moved 15 solution energies by 0.05 eV on average (1.4% of their size, and 0.19 eV at most). VASP in our DFT code's place moved 9 solution energies by 0.01 eV on average (0.3% of their size, and 0.03 eV at most).", "doubts": ["Some of these results are doubtful; see the notes after them."], "host": {"name": "NiAl", "structure": "CsCl type", "space_group": "Pm-3m (221)", "r²SCAN lattice constants, Å": [2.864, 2.864, 2.864], "r²SCAN bulk modulus, GPa": 176, "supercell": "108 sites, at least 12.15 Å from their images", "formation energy, eV per atom": {"r²SCAN": -0.67, "PBEsol": -0.67, "RPBE": -0.64, "optB86b-vdW": -0.66}, "r²SCAN mean Bader charges, e": {"Ni": -1.94, "Al": 1.94}, "r²SCAN chemical potentials, in eV from the pure elements'": {"Ni-rich": {"Ni": 0.0, "Al": -1.35}, "Al-rich (where Ni vacancies cost nothing)": {"Ni": -1.06, "Al": -0.29}}}, "sites": {"on the Ni site": {"solution energy, eV": {"against pure Ni": {"r²SCAN": 2.13, "PBEsol": 2.16, "RPBE": 2.0, "optB86b-vdW": 2.08}, "Ni-rich": {"r²SCAN": 2.13, "PBEsol": 2.16, "RPBE": 2.0, "optB86b-vdW": 2.08}, "Al-rich (where Ni vacancies cost nothing)": {"r²SCAN": 1.07, "PBEsol": 1.04, "RPBE": 0.96, "optB86b-vdW": 1.02}}, "agreement": "r²SCAN, PBEsol, RPBE and optB86b-vdW put its value against pure Ni from 2.00 to 2.16 eV, a spread of 8% of r²SCAN's value.", "in r²SCAN": {"guest's nearest atoms' distances, Å": {"Al": [2.61, 2.61, 2.61, 2.61, 2.61, 2.61, 2.61, 2.61], "Ni": [2.83, 2.83, 2.83, 2.83, 2.83, 2.83]}, "guest's Bader charge, e": 1.56, "guest's Bader volume, Å³": 4.9, "guest's moment, μB": 0.0, "relaxation volume, Å³": 9.1, "those distances in the perfect crystal, Å": {"Al": [2.48, 2.48, 2.48, 2.48, 2.48, 2.48, 2.48, 2.48], "Ni": [2.86, 2.86, 2.86, 2.86, 2.86, 2.86]}, "guest's distance from the site, Å": 0.0, "largest move of a host atom, Å": 0.13, "strain energy of the fixed cell, eV": 0.04, "atoms around the guest (x y z from it, Å)": "Al 1.51 1.51 1.50; Al -1.51 -1.51 -1.50; Al -1.51 1.51 -1.50; Al 1.51 -1.51 -1.50; Al 1.51 1.51 -1.50; Al -1.51 -1.51 1.50; Al -1.51 1.51 1.50; Al 1.51 -1.51 1.51; Ni -2.83 0.00 0.00; Ni 2.83 0.00 0.00; Ni 0.00 0.00 -2.83; Ni 0.00 2.83 0.00; Ni 0.00 0.00 2.83; Ni 0.00 -2.83 0.00"}}, "on the Al site": {"solution energy, eV": {"against pure Al": {"r²SCAN": 1.06, "PBEsol": 1.01, "RPBE": 0.91, "optB86b-vdW": 0.9}, "Ni-rich": {"r²SCAN": -0.29, "PBEsol": -0.33, "RPBE": -0.36, "optB86b-vdW": -0.42}, "Al-rich (where Ni vacancies cost nothing)": {"r²SCAN": 0.77, "PBEsol": 0.79, "RPBE": 0.68, "optB86b-vdW": 0.65}}, "agreement": "r²SCAN, PBEsol, RPBE and optB86b-vdW put its value against pure Al from 0.90 to 1.06 eV, a spread of 15% of r²SCAN's value.", "in r²SCAN": {"guest's nearest atoms' distances, Å": {"Ni": [2.55, 2.55, 2.55, 2.55, 2.55, 2.55, 2.55, 2.55], "Al": [2.86, 2.86, 2.86, 2.86, 2.86, 2.86]}, "guest's Bader charge, e": 1.6, "guest's Bader volume, Å³": 4.8, "guest's moment, μB": 0.0, "relaxation volume, Å³": 3.2, "those distances in the perfect crystal, Å": {"Ni": [2.48, 2.48, 2.48, 2.48, 2.48, 2.48, 2.48, 2.48], "Al": [2.86, 2.86, 2.86, 2.86, 2.86, 2.86]}, "guest's distance from the site, Å": 0.0, "largest move of a host atom, Å": 0.07, "strain energy of the fixed cell, eV": 0.0, "atoms around the guest (x y z from it, Å)": "Ni 1.47 1.47 1.47; Ni -1.47 -1.47 -1.47; Ni 1.47 -1.47 -1.47; Ni 1.47 -1.47 1.47; Ni 1.47 1.47 -1.47; Ni -1.47 -1.47 1.47; Ni -1.47 1.47 -1.47; Ni -1.47 1.47 1.47; Al 0.00 0.00 -2.86; Al 0.00 -2.86 0.00; Al 0.00 0.00 2.86; Al -2.86 0.00 0.00; Al 0.00 2.86 0.00; Al 2.86 0.00 0.00"}}}, "compared": {"Ni-rich": {"lowest of these sites": {"r²SCAN": "Al site", "PBEsol": "Al site", "RPBE": "Al site", "optB86b-vdW": "Al site"}, "each route's highest saddle over the guest on its lowest site, eV": {"by Ni vacancies": {"r²SCAN": 6.23, "PBEsol": 6.2, "RPBE": 5.76, "optB86b-vdW": 6.0}, "by Al vacancies": {"r²SCAN": 3.0, "PBEsol": 2.83, "RPBE": 2.5, "optB86b-vdW": 2.59}}, "lowest of these routes": {"r²SCAN": "by Al vacancies", "PBEsol": "by Al vacancies", "RPBE": "by Al vacancies", "optB86b-vdW": "by Al vacancies"}}, "Al-rich (where Ni vacancies cost nothing)": {"lowest of these sites": {"r²SCAN": "Al site", "PBEsol": "Al site", "RPBE": "Al site", "optB86b-vdW": "Al site"}, "each route's highest saddle over the guest on its lowest site, eV": {"by Ni vacancies": {"r²SCAN": 3.06, "PBEsol": 2.85, "RPBE": 2.63, "optB86b-vdW": 2.81}, "by Al vacancies": {"r²SCAN": 4.05, "PBEsol": 3.95, "RPBE": 3.54, "optB86b-vdW": 3.65}}, "lowest of these routes": {"r²SCAN": "by Ni vacancies", "PBEsol": "by Ni vacancies", "RPBE": "by Ni vacancies", "optB86b-vdW": "by Ni vacancies"}}}, "notes_on_the_results": {"doubts": ["The route by Ni vacancies has doubts, which its own record lists.", "The route by Al vacancies has doubts, which its own record lists."]}, "run_times": ["r²SCAN relaxation of the perfect supercell, in our DFT code (108 atoms): 32 s on 16 vCPUs (AMD EPYC).", "r²SCAN single points at the full cutoff, on the fine mesh with a search for lower electronic states, and on the coarse mesh, in our DFT code, 3 runs (108 atoms): 1,017 to 3,966 s each on 16 vCPUs (AMD EPYC, Intel Xeon).", "single points in PBEsol, RPBE, optB86b-vdW, in our DFT code, 3 runs (108 atoms): 93 to 607 s each on 8 vCPUs (AMD EPYC, Intel Xeon).", "relaxations of a reference crystal or molecule in each functional, in our DFT code, 8 runs (1 to 2 atoms): 6 to 23 s each on 8 vCPUs (AMD EPYC, Intel Xeon).", "a search for single sites' forms with the learned potential PET-OMat-S 1.0, which only proposes structures, 2 runs (108 atoms): 29 to 39 s each on 4 vCPUs (AMD EPYC, Intel Xeon).", "r²SCAN relaxations of one site, in our DFT code, 2 runs (108 atoms): 32 to 37 s each on 8 vCPUs (AMD EPYC)."]}